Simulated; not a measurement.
{"formula": "CdS2O7", "space_group": "P2_1/c", "property": "orbital make-up of the electronic states", "method": {"name": "r²SCAN, with Löwdin's projections of the states", "program": "our DFT code", "known_error": "In our tests on 61 crystals, our DFT code and VASP agreed within 0.05 eV on a centre and 1 point on a share nine times in ten, but another choice of orbitals often changes a share by 10 to 60% of itself, and typically moves a centre by 0.1 eV, or by 0.3 for an early metal's d and 0.7 for a metal's p."}, "notes": ["Our DFT code projects the states on free atoms' orbitals, made orthogonal by Löwdin's method, and our own script averages over energy, so counts and shares are approximate.", "A shell's centre is the mean energy of the middle 80% of its filled states, over all its element's atoms, and its marks are the means around their 10% and 90% points. Its count includes its share of the bonds, so a formally empty shell has one too.", "In our tests against measurement (in arXiv:1505.05245 and arXiv:2007.11150), r²SCAN put the d states of Zn and Cd 1.6 to 3.2 eV too high.", "Energies are from the valence-band top, and states are counted down to −12 eV, or −17 for Cd 4d. A shell may have gaps between its marks, so its centre is a mean and needn't be a level. Weight in a distant band can pull a mark far out, and the centre too.", "The shares of the highest filled and the lowest empty state are means over any states that are degenerate with them. Those within 0.3 eV can differ, since a flatter band nearby can outweigh that state.", "The remaining notes are on the crystal's structure and ground state.", "The gap in r²SCAN is typically 20 to 30% too narrow, by our tests."], "caution": "Some of these results are doubtful; see the notes after them.", "values": {"filled_shells": {"Cd 4d": {"electrons_per_atom": 10.0, "centre_eV": -5.65, "lower_mark_eV": -7.1, "upper_mark_eV": -3.7}, "S 3p": {"electrons_per_atom": 1.3, "centre_eV": -6.31, "lower_mark_eV": -10.7, "upper_mark_eV": -3.1}, "O 2p": {"electrons_per_atom": 4.9, "centre_eV": -2.93, "lower_mark_eV": -7.2, "upper_mark_eV": -0.4}}, "shares_within_0.3_eV_of_the_valence_band_top_percent": {"O 2p": 96, "Cd 4d": 3, "the rest": 1}, "shares_within_0.3_eV_of_the_conduction_band_bottom_percent": {"O 2p": 11, "S 3p": 1, "the rest": 87}, "shares_of_the_highest_filled_state_percent": {"O 2p": 95, "Cd 4d": 4, "the rest": 1}, "shares_of_the_lowest_empty_state_percent": {"O 2p": 10, "S 3p": 1, "the rest": 89}}, "structure": {"cell": {"a": 5.201, "b": 13.012, "c": 9.682, "beta": 121.1}, "sites": [["Cd", "4e", 0.1337, 0.1534, 0.3299], ["S", "4e", 0.2774, 0.6825, 0.5877], ["S", "4e", 0.3654, 0.0228, 0.6914], ["O", "4e", 0.0055, 0.6726, 0.432], ["O", "4e", 0.1824, 0.5129, 0.2547], ["O", "4e", 0.2367, 0.1099, 0.5832], ["O", "4e", 0.238, 0.7412, 0.7028], ["O", "4e", 0.3254, 0.5636, 0.6516], ["O", "4e", 0.4555, 0.209, 0.9158], ["O", "4e", 0.4718, 0.5583, 0.1313]], "relaxed_in": "r²SCAN", "starting_structure": "a calculated one from the Materials Project"}, "ground_state": {"method": "r²SCAN", "program": "our DFT code", "energy_above_hull_meV_per_atom": 0, "magnetic_order": "none"}, "notes_on_the_results": {"notes": ["What a shell has below the lowest energy that is counted, as in the 2s bands of N, O and F, is left out, so its count can be short. That limit may run through a band here, so the marks and centres of S 3p may depend on it.", "The rest of the states lies in shells that aren't named, such as most elements' outer s, or in no orbital, as between the atoms. At the conduction-band bottom it is so large that the named shells are a poor description. Most metals' empty p shells aren't projected on, so their neighbours' counts and shares take in part of that weight."]}, "run_times": {"this_property": ["Our DFT code, r²SCAN single point with density of states (40 atoms, 45 k-points, 385-point k-mesh for the density of states): 1.8 min on 16 vCPUs (AMD EPYC)."]}}